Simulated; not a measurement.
{"step": "AlHCl2* → AlCl2* + H*", "face": "Al₃Ta(110)", "about": "Part of a network of reactions for the thermal atomic layer deposition of Al3Ta on itself. The slab was cut from the crystal at rev-vdW-DF2's lattice (a = 3.846, c = 8.550 Å), and is 8.1 Å thick, with its lowest 57% of atoms held and Al outermost. In rev-vdW-DF2 it had the lowest surface energy of 23 endings of 9 low-index faces that aren't polar, each in its smallest cell, at chemical potentials midway between those of the film's equilibria with its two neighbouring solids. In rev-vdW-DF2's tests of this slab with Cl, CO and an adatom, a finer k-mesh than the energies' moved an energy of adsorption by up to 0.01 eV (0.7%), a wider cell (where the site was the same) by 0.01 eV (0.6%), and more held layers by 0.04 eV (2.3%), where the percentages are of those energies' mean size.", "method": "Plane-wave PAW DFT in our DFT code. rev-vdW-DF2 made the structures and vibrations, from starts that learned potentials proposed, and r²SCAN+rVV10, optB88-vdW and RPBE are single points on those structures. optB88-vdW is close kin to rev-vdW-DF2, so their agreement shows little, and RPBE has no dispersion, so it binds large fragments too weakly. A star marks what is adsorbed. Each fragment is alone in its cell on a clean face, where a film that grows is crowded and rough. Energies are electronic, with no zero-point energy unless they say so. The slab is Al66Ta18, with its lowest 48 atoms held, in a cell of 1.40 nm² by 25 Å, with a dipole correction. Its k-mesh is 2×2 shifted for structures and 3×3 for energies, which are extrapolated from a Gaussian smearing of 0.2 eV. Each energy had a search for lower electronic states. rev-vdW-DF2's also tested for a magnet, and the other methods have spin only where it found one. Wavenumbers are with the slab held still, so by the reduced mass the stretch of a bond to one of its atoms is too low, by up to about half where that atom is much the lighter. Reactants and products are each at their lowest found, and apart, from runs that aren't among those timed here. Free molecules and solids were relaxed in rev-vdW-DF2 too, in cells and meshes of their own, and each method has one cutoff for them and the slab. Atoms count as bonded within 1.22 times the sum of their covalent radii plus 0.1 Å, and hollows of different stacking aren't told apart.", "search": "The learned potential PET-MAD began 18 scans and 40 guesses with the bonds half made, and refined the lowest, which it also tried at 24 other places. Another learned potential climbed from 32 copies of the lowest tops. DFT tried 3 of the lowest paths, and a lower one may exist. Moves between sites and conformers are taken to be faster than the step. One calculator jumped between all these structures, which is the likely cause of any warning on its trajectory's energy.", "known_errors": ["Against 15 barriers of small molecules on Ru, Rh, Ir and NiAl, derived from measurements (three are those of functionals that match molecular beams, one of them RPBE), the mean absolute error was 0.41 eV (46% of the mean size) in rev-vdW-DF2, 0.50 (55%) in r²SCAN+rVV10, 0.35 (39%) in optB88-vdW and 0.16 (18%) in RPBE. On average rev-vdW-DF2 put the 7 from the gas 0.56 eV (77%) too low, the 5 splittings on the surface 0.29 eV (31%) too low and the 3 recombinations 0.28 eV (22%) too high. In rev-vdW-DF2, 29 differences between them of over 0.2 eV (0.87 on average) were 58% off, and 86% had the right sign. So rev-vdW-DF2 missed our pass mark (0.2 eV and 25%, with differences under 50% off and 85% right in sign). RPBE met it. Trends between faces are barely tested. No measured case had a halogen, a precursor or a large ligand, or was on Mo or a silicide.", "In all 26 whole reactions that were checked against tabulated enthalpies (of metal halides, carbonyls and RuO₄), all four methods put the way from the gaseous precursor to the film too far uphill, by a mean 1.6 to 1.9 eV a molecule (47% to 57% of the mean size). Their spread doesn't show this error, and how it's shared among the steps is unknown.", "A random 162 steps were searched again on PET-MAD alone, about three times as hard and from another seed. In rev-vdW-DF2 its top was over 0.1 eV lower (about 14% of a typical barrier) in 24, and that much higher in 11. Only 10 of the lower ones were converged saddles that lead to the products, and those were at most 0.5 eV lower.", "As a test of the program alone, VASP made r²SCAN+rVV10 single points on the same structures for 1099 steps of smaller fragments without spin. Its barriers differed from our DFT code's by a mean 0.004 eV (0.6% of their mean size), and by at most 0.03."], "outcome": "The top is a saddle that was converged on DFT's forces, with a negative curvature along its mode. DFT relaxations from its two sides gave the structures before and after it. Those could stop at 0.05 eV/Å, so either may be a shelf and no true minimum.", "top_above_the_reactants_eV": {"rev-vdW-DF2": 0.54, "r²SCAN+rVV10": 0.6, "optB88-vdW": 0.55, "RPBE": 0.52, "range": "0.08 eV, 14% of their mean size (0.06 eV without RPBE)"}, "top_above_the_free_molecule_eV": {"rev-vdW-DF2": -1.64, "r²SCAN+rVV10": -1.79, "optB88-vdW": -1.59, "RPBE": -0.97, "range": "0.82 eV, 55% of their mean size (0.20 eV without RPBE)", "signs": "agree"}, "reaction_energy_eV": {"rev-vdW-DF2": 0.69, "r²SCAN+rVV10": 0.77, "optB88-vdW": 0.7, "RPBE": 0.65, "range": "0.12 eV, 17% of their mean size (0.08 eV without RPBE)", "signs": "agree"}, "rates": {"about": "By transition-state theory, at kT/h over the highest in free energy of the top and the two sides, with no tunnelling, diffusion or count of equivalent paths. Where two fragments meet, a constant is per site, and is to be multiplied by both coverages. The adsorbate's atoms vibrate harmonically on a rigid slab, with imaginary modes and those under 50 cm⁻¹ raised to that, which understates the entropy of what is loosely bound.", "°C": [200, 300, 400], "forward": {"rev-vdW-DF2_zero_point_change_to_the_top_eV": -0.07, "rev-vdW-DF2_prefactor_over_the_top_at_300_°C_per_s": "1.9e+13", "log10_rate_constant_per_s": {"rev-vdW-DF2": [6.5, 7.9, 8.8], "r²SCAN+rVV10": [5.8, 7.2, 8.3], "optB88-vdW": [6.4, 7.8, 8.7], "RPBE": [7.0, 8.2, 9.1], "range": [1.2, 1.0, 0.8], "range_without_RPBE": [0.7, 0.7, 0.5]}}, "backward": "In every method its free energy only falls, so it's at the theory's ceiling of kT/h, about 1e13 per s.", "from_the_gas": {"about": "Of an ideal gas that is trapped at every collision, and then either leaves or takes this step, on 15 sites a nm².", "collisions_per_site_and_s_at_10_Pa": [8100.0, 7400.0, 6800.0], "log10_chance_per_collision": {"rev-vdW-DF2": [0.0, 0.0, 0.0], "r²SCAN+rVV10": [0.0, 0.0, 0.0], "optB88-vdW": [0.0, 0.0, 0.0], "RPBE": [0.0, 0.0, 0.0], "range": [0.0, 0.0, 0.0], "range_without_RPBE": [0.0, 0.0, 0.0]}}}, "in_rev-vdW-DF2": {"apart": {"AlHCl2*": "Al to 3 Al and 1 Ta; Cl to 1 Al (×2); H to 1 Al", "AlCl2*": "Al to 4 Al and 1 Ta; Cl to 1 Al", "H*": "H to 2 Al"}, "along_the_path": {"before": {"eV_against_the_top_on_the_structures_mesh": -0.53, "parting_Al1–H4_Å": 1.77, "bonded": "Al to 3 Al and 1 Ta; Cl to 1 Al (×2); H to 1 Al"}, "top": {"eV_against_the_top_on_the_structures_mesh": 0.0, "parting_Al1–H4_Å": 2.58, "bonded": "Al to 4 Al and 1 Ta; Cl to 1 Al; H to 1 Al"}, "after": {"eV_against_the_top_on_the_structures_mesh": -0.05, "parting_Al1–H4_Å": 2.84, "bonded": "Al to 4 Al and 1 Ta; Cl to 1 Al; H to 2 Al"}}, "at_the_top": {"bonds_to_the_slab_Å": {"Al1–Ta(s)": [2.62], "Al1–Al(s)": [2.9, 2.92, 2.92, 2.95], "Cl3–Al(s)": [2.49], "H4–Al(s)": [1.69]}, "own_bonds_Å": {"Al1–Cl2": 2.15, "Al1–Cl3": 2.29}, "bader_charge_e": -1.18, "bader_charges_e": {"Al1": 1.29, "Cl2": -0.81, "Cl3": -0.86, "H4": -0.79}, "work_function_eV": {"clean": 4.01, "with_it": 4.46}, "d_band_centre_of_the_bonded_atoms_when_clean_eV": 0.47, "largest_move_of_a_slab_atom_Å": 0.18, "wavenumbers_cm-1": "377i 48 57 62 109 150 165 203 362 477 591 1451", "structure_Å": "Al1 0.00 0.00 1.38; Cl2 -1.38 0.64 2.90; Cl3 1.38 -1.47 2.46; H4 0.40 2.55 1.42; Ta(s) 0.04 0.00 -1.24; Al(s) -1.29 2.21 0.02; Al(s) 1.47 -2.16 0.08; Al(s) 1.46 2.25 0.14; Al(s) -1.33 -2.16 -0.07"}}, "notes": ["No barrier was sought between the gas and its adsorbed state.", "In rev-vdW-DF2, r²SCAN+rVV10, optB88-vdW, RPBE the top lies below the reactants or the products, so the barrier is only the rise to the higher of those."], "run_times": ["a search for a fragment's poses with the learned potential PET-MAD (88 atoms): 530 s on 16 vCPUs (Intel Xeon).", "a search for a step's saddles with the learned potential PET-MAD (88 atoms): 642 s on 16 vCPUs (Intel Xeon).", "rev-vdW-DF2 search for a saddle and its ends in our DFT code, with the learned potential PET-MAD choosing the steps, 2 runs (88 atoms): 290 to 404 s each on 16 vCPUs (AMD EPYC).", "rev-vdW-DF2 relaxation of a slab in our DFT code (84 atoms): 35 s on 16 vCPUs (AMD EPYC).", "rev-vdW-DF2 single point on a slab in our DFT code, with a search for lower electronic states, 3 runs (84 to 88 atoms): 18 to 327 s each on 16 vCPUs (AMD EPYC, Intel Xeon).", "r²SCAN+rVV10 single point on a slab in our DFT code, with a search for lower electronic states, 2 runs (84 to 88 atoms): 126 to 340 s each on 16 vCPUs (AMD EPYC, Intel Xeon).", "optB88-vdW single point on a slab in our DFT code, with a search for lower electronic states, 2 runs (84 to 88 atoms): 29 to 57 s each on 16 vCPUs (AMD EPYC).", "RPBE single point on a slab in our DFT code, with a search for lower electronic states, 2 runs (84 to 88 atoms): 28 to 52 s each on 16 vCPUs (AMD EPYC, Intel Xeon).", "searches for saddles and their ends with a learned potential, and not DFT (88 atoms): 16 s on one shared H100.", "rev-vdW-DF2 force constants of an adsorbate by finite differences in our DFT code (88 atoms): 284 s on 16 vCPUs (AMD EPYC)."]}